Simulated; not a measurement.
{"formula": "PtInF7", "space_group": "P2_1/c", "property": "electric field gradients and quadrupole couplings", "method": {"name": "r²SCAN", "program": "dft", "known_error": "In our tests on 74 crystals, 83 quadrupole couplings of various elements lay typically 10% from the measured ones, and within 25% four times in five, though small ones can be far off."}, "notes": ["The gradients are for atoms at rest. Vzz is the tensor's principal value of largest size. A coupling is the size of eQVzz/h, for the isotope's tabulated quadrupole moment Q (Stone, IAEA, INDC(NDS)-0833, 2021). A site's number counts its element's sites in the structure's order.", "Spin–orbit coupling is left out, which can move the gradients at and beside Pt and In. In our tests it moved some heavy elements' by next to nothing, and Bi's in Bi₂Se₃ by over half.", "The remaining notes are on the crystal's structure and ground state.", "In our tests on compounds of Rh, Ir, Pd, Pt or Au with oxygen or a halogen, the gap in r²SCAN was typically 30 to 50% narrower than HSE06's, which may itself be too wide.", "With spin–orbit coupling a gap in r²SCAN is usually too narrow, so it needn't be nearer the real one than the gap without."], "caution": "Some of these results are doubtful; see the notes after them.", "values": {"sites": {"Pt": {"Vzz_1e21_V_per_m2": null}, "In": {"Vzz_1e21_V_per_m2": -5.47, "asymmetry": 0.62, "Vzz_axis": "at 48° to its shortest bond (to F)", "isotope": "115In", "quadrupole_coupling_size_MHz": 102, "highest_NQR_line_MHz": 16.5}, "F1": {"Vzz_1e21_V_per_m2": 24.9, "asymmetry": 0.09}, "F2": {"Vzz_1e21_V_per_m2": 25.4, "asymmetry": 0.14}, "F3": {"Vzz_1e21_V_per_m2": 23.3, "asymmetry": 0.24}, "F4": {"Vzz_1e21_V_per_m2": 22.7, "asymmetry": 0.23}, "F5": {"Vzz_1e21_V_per_m2": 22.8, "asymmetry": 0.12}, "F6": {"Vzz_1e21_V_per_m2": 14.0, "asymmetry": 0.25}, "F7": {"Vzz_1e21_V_per_m2": 23.4, "asymmetry": 0.23}}}, "structure": {"cell": {"a": 8.409, "b": 5.256, "c": 11.623, "beta": 116.78}, "sites": [["Pt", "4e", 0.2293, 0.2326, 0.4571], ["In", "4e", 0.316, 0.7309, 0.2385], ["F", "4e", 0.0285, 0.6921, 0.1347], ["F", "4e", 0.202, 0.0765, 0.0886], ["F", "4e", 0.2081, 0.5417, 0.3598], ["F", "4e", 0.2459, 0.5878, 0.0454], ["F", "4e", 0.241, 0.0484, 0.315], ["F", "4e", 0.4654, 0.1035, 0.7708], ["F", "4e", 0.4856, 0.2545, 0.5474]], "relaxed_in": "r²SCAN", "starting_structure": "a guess, made by putting other elements into another crystal's structure, and relaxing or resizing it with learned potentials"}, "ground_state": {"method": "r²SCAN", "program": "dft", "energy_above_hull_meV_per_atom": 0, "magnetic_order": "none"}, "notes_on_the_results": {"notes": ["In 10²¹ V/m², Vzz comes out as −1.41 (asymmetry 0.95) at Pt. That isn't given as a value, since it's what is left of large parts that cancel, on which our codes have disagreed.", "By Löwdin's projections, In's p orbital along the axis of Vzz holds 0.33 electrons, and the two across it 0.32 each on average. These counts move charge from anions to cations, so they compare only between sites with like neighbours, and to about 0.03 electron. In our tests an imbalance of under 0.2 electron followed the gradient poorly.", "Where the asymmetry is near 1, Vzz's sign and axis say little.", "The remaining notes are on the crystal's structure and ground state.", "The ground state's band edges weren't searched for again with spin–orbit coupling, so its gap with that may be too wide."]}, "run_times": {"this_property": ["r²SCAN single point with electric field gradients (36 atoms, 96 k-points): 17 s on 16 vCPUs (AMD EPYC).", "r²SCAN single point (36 atoms, 96 k-points): 24 s on 16 vCPUs (AMD EPYC).", "Together these used 11 vCPU-minutes."]}}